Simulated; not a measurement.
{"formula": "Y6Rh2Sn", "space_group": "Immm", "property": "magnetic ground state among collinear orders", "method": {"name": "r²SCAN", "program": "dft", "known_error": "On metals with no moment on V to Ni or in an f shell in our tests, it told rightly whether a magnet has a net moment or is an antiferromagnet in 4 of 7, gave moments to 7 of 18 that have no magnetic order, and made weak magnets' moments several times too large. Its competing phases and elements may have used any of our builds. Put on one zero, their energies agreed within 0.13 meV per atom in nine of ten, but about one magnetic run in fifty ended in another state."}, "notes": ["The values leave out spin–orbit coupling."], "values": {"magnetic_order": "none", "kind_of_order_is_decided_in_this_method": true, "net_moment_μB_per_formula_unit": 0.0}, "structure": {"cell": {"a": 9.493, "b": 9.741, "c": 10.262}, "sites": [["Y", "8l", 0, 0.296, 0.2357], ["Y", "8m", 0.1898, 0, 0.1711], ["Y", "8n", 0.2862, 0.3194, 0], ["Rh", "4g", 0, 0.1643, 0], ["Rh", "4i", 0, 0, 0.3705], ["Sn", "2b", 0, 0.5, 0.5], ["Sn", "2d", 0.5, 0, 0.5]], "relaxed_in": "r²SCAN", "starting_structure": "a calculated one from the Alexandria database"}, "ground_state": {"method": "r²SCAN", "program": "dft", "energy_above_hull_meV_per_atom": 31}, "notes_on_the_results": {"notes": ["No lower state came from starting with parallel or opposed spins."]}}